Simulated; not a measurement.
{"formula": "CaNb2O6", "space_group": "P-31m", "property": "electric field gradients and quadrupole couplings", "method": {"name": "r²SCAN", "program": "dft", "known_error": "In our tests on 74 crystals, 83 quadrupole couplings of various elements lay typically 10% from the measured ones, and within 25% four times in five, though small ones can be far off."}, "notes": ["The gradients are for atoms at rest. Vzz is the tensor's principal value of largest size. A coupling is the size of eQVzz/h, for the isotope's tabulated quadrupole moment Q (Stone, IAEA, INDC(NDS)-0833, 2021).", "The remaining notes are on the crystal's structure and ground state.", "In a wide-gap oxide of Ti, V, Nb, Ta, Mo or W, the gap in r²SCAN is typically 0 to 15% below the measured edge of absorption, by our tests."], "structure": {"cell": {"a": 5.276, "c": 4.953}, "sites": [["Ca", "1a", 0, 0, 0], ["Nb", "2d", "1/3", "2/3", 0.5], ["O", "6k", 0.3695, 0, 0.283]], "relaxed_in": "r²SCAN", "starting_structure": "a calculated one from the Open Quantum Materials Database"}, "values": {"sites": {"Ca": {"Vzz_1e21_V_per_m2": -0.082, "asymmetry": 0.0, "isotope": "43Ca", "quadrupole_coupling_size_MHz": 0.081, "highest_NQR_line_MHz": 0.017}, "Nb": {"Vzz_1e21_V_per_m2": 2.6, "asymmetry": 0.0, "Vzz_axis": "along c", "isotope": "93Nb", "quadrupole_coupling_size_MHz": 20.1, "highest_NQR_line_MHz": 3.36}, "O": {"Vzz_1e21_V_per_m2": 0.97, "asymmetry": 0.53, "isotope": "17O", "quadrupole_coupling_size_MHz": 0.599, "highest_NQR_line_MHz": 0.171}}}, "ground_state": {"method": "r²SCAN", "program": "dft", "energy_above_hull_meV_per_atom": 47, "magnetic_order": "none"}, "notes_on_the_results": {"notes": ["By Löwdin's projections, Nb's d orbitals hold 3.02 electrons, and dxy + dx²−y² − (dxz + dyz)/2 − dz² is +0.05, with z along the axis of Vzz. These counts move charge from anions to cations, so they compare only between sites with like neighbours, and to about 0.03 electron. A positive imbalance makes Vzz more positive, but uneven p orbitals, which aren't counted, often outweigh it.", "The remaining notes are on the crystal's structure and ground state.", "The crystal lies 47 meV per atom above another structure of this formula, a measured one (COD 9000191) in space group Pbcn."]}, "run_times": {"this_property": ["r²SCAN single point with electric field gradients (9 atoms, 392 k-points): 8 s on 4 vCPUs (AMD EPYC).", "r²SCAN single point (9 atoms, 392 k-points): 8 s on 4 vCPUs (AMD EPYC).", "Together these used 64 vCPU-seconds."]}}